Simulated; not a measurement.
{"formula": "Gd2NCl3", "space_group": "Pbcn", "property": "band gap and magnetic moments under pressure", "method": {"name": "r²SCAN, from cells of slightly less and more volume with the shape and atoms relaxed, at 0 K", "program": "dft", "known_error": "In our tests of r²SCAN on nine mostly stiff crystals without moments, the gap's dE/d ln V was on average 1.0 eV from the measured one and its dE/dP 7 meV per GPa, though a soft crystal's error per GPa can be many times that, and those tests say nothing of a magnet's slopes."}, "notes": ["The remaining notes are on the crystal's structure and ground state.", "The gap of a halide in r²SCAN is typically 25 to 35% too narrow, by our tests.", "r²SCAN can choose the wrong magnetic order, or give one to a crystal that really has none."], "structure": {"cell": {"a": 13.065, "b": 6.738, "c": 6.144}, "sites": [["Gd", "8d", 0.0916, 0.1731, 0.0069], ["N", "4c", 0, 0.9905, 0.25], ["Cl", "4c", 0, 0.4992, 0.25], ["Cl", "8d", 0.2198, 0.1382, 0.3928]], "relaxed_in": "r²SCAN", "starting_structure": "a calculated one from the Materials Project"}, "values": {"gap_slope_with_pressure_meV_per_GPa": 24.3, "gap_slope_with_log_volume_eV": -1.53, "least_direct_gap_slope_with_log_volume_eV": -1.46, "log_moment_slope_with_log_volume": 0.01, "hydrostatic_bulk_modulus_GPa": 63.2}, "ground_state": {"method": "r²SCAN", "program": "dft", "energy_above_hull_meV_per_atom": 0, "band_gap_eV": 3.63, "magnetic_order": "antiferromagnetic"}, "notes_on_the_results": {"notes": ["With 2% less and more volume (steps of 0.02 in ln V), and the shape and atoms relaxed, in the same magnetic order, the pressure changes by +1.32 and −1.21 GPa, which is a bulk modulus of 63.2 GPa. Each 1% of volume changes a by 0.34%, b by 0.37% and c by 0.30%.", "The r²SCAN gap changes by +30 meV when squeezed and by −31 meV when stretched, so dE/d ln V is −1.53 eV and dE/dP is 24.3 meV per GPa.", "The least direct gap changes by +29 meV when squeezed and by −29 meV when stretched, so its dE/d ln V is −1.46 eV and its dE/dP is 23.1 meV per GPa.", "The integral of the spin density's size, which is 2.37 μB per atom, changes by −0.03% when squeezed and by +0.03% when stretched, so d ln m/d ln V is 0.01."]}, "run_times": {"this_property": ["r²SCAN relaxation in a fixed cell, 6 runs (24 atoms, 72 k-points, spin-polarised): from 53 s (3 steps) to 1.9 min (5 steps) on 16 vCPUs (AMD EPYC), summing to 8.7 min.", "r²SCAN single point with band energies, 3 runs (24 atoms, 72 k-points, bands at 36 k-points, spin-polarised): 29 to 56 s each on 16 vCPUs (AMD EPYC), summing to 2.2 min.", "Together these used 2.9 vCPU-hours."]}}